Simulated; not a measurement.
{"layers_of": "CH3C", "formula": "C2H3", "series": "Only the coverage changes.", "face": "TiSi(210)", "about": "Part of a network of reactions for the thermal atomic layer deposition of TiSi on itself. The slab was cut from the crystal at rev-vdW-DF2's lattice (a = 6.520, b = 3.632, c = 4.994 Å), and is 8.2 Å thick, with its lowest 56% of atoms held and Si outermost. In rev-vdW-DF2 it had the lowest surface energy of 38 endings of 9 low-index faces that aren't polar, each in its smallest cell, at chemical potentials midway between those of the film's equilibria with its two neighbouring solids. In rev-vdW-DF2's tests of this slab with Cl, CO and an adatom, a finer k-mesh than the energies' moved an energy of adsorption by up to 0.005 eV (0.3%), a wider cell (where the site was the same) by 0.006 eV (0.4%), and more held layers by 0.03 eV (1.6%), where the percentages are of those energies' mean size.", "method": "Plane-wave PAW DFT in our DFT code. rev-vdW-DF2 made the structures and vibrations, from starts that learned potentials proposed, and r²SCAN+rVV10, optB88-vdW and RPBE are single points on those structures. optB88-vdW is close kin to rev-vdW-DF2, so their agreement shows little. RPBE has no dispersion, so it binds large fragments too weakly, to the slab and to each other. A star marks what is adsorbed. Energies are electronic, with no zero-point energy unless they say so. PET-MAD ran with D3 dispersion. The slab is Ti32Si32, with its lowest 36 atoms held, in a cell of 0.97 nm² by 25 Å, with a dipole correction. Its k-mesh is 2×2 shifted for structures and 3×3 shifted for energies, which are extrapolated from a Gaussian smearing of 0.2 eV. Each energy had a search for lower electronic states. rev-vdW-DF2's also tested for a magnet, and the other methods have spin only where it found one. Each layer is the lowest that was found with every copy whole and touching the slab, and with no atom of the slab over about 1.8 Å from its site. It has to repeat with the cell, so an order that doesn't fit is missed. Copies may not come within bonding distance, of about 1.25 single bonds, except by metal, Si or B atoms, or as bare P. Nothing here tests a layer against breaking up, or against a compound of the film.", "known_errors": ["Against 9 binding energies of H, O and small molecules on Ru, Rh and Ir, derived from measurements, the mean absolute error was 0.33 eV (29% of the mean size) in rev-vdW-DF2, 0.49 (43%) in r²SCAN+rVV10, 0.33 (29%) in optB88-vdW and 0.29 (25%) in RPBE. In rev-vdW-DF2, all of them were too strong. RPBE's error is mostly that of NH₃ and two alkanes, which it binds too weakly or not at all. In rev-vdW-DF2, 7 differences between them of over 0.2 eV (0.61 on average) were 25% off, and 100% had the right sign. So rev-vdW-DF2 missed our pass mark (0.2 eV and 25%, with differences under 50% off and 85% right in sign). Trends between faces are barely tested. No measured case had a halogen, a precursor or a large ligand, or was on Mo or a compound.", "Against the 7 densest layers seen in vacuum on Ru and Rh, the mean absolute error was 0.10 of a layer (17% of the mean size) in rev-vdW-DF2, 0.14 (23%) in r²SCAN+rVV10, 0.10 (17%) in optB88-vdW and 0.08 (14%) in RPBE. Ours end where one more molecule binds by under 30 kT, partly at assumed temperatures, and Cl's and Br's were 56% and 31% too dense in rev-vdW-DF2, though slow sticking may limit the measured ones. Against 2 measured falls of binding with coverage on Ru, the mean absolute error was 0.18 eV (41% of the mean size) in rev-vdW-DF2, 0.15 (34%) in r²SCAN+rVV10, 0.18 (40%) in optB88-vdW and 0.07 (16%) in RPBE. So rev-vdW-DF2 met our pass mark (20% in the layers, and 0.2 eV and 50% in the falls). No measured case was of a large ligand, or on Mo or a compound.", "For 42 random fragments and faces, a search twice as long from another seed differed by 0.010 eV a copy on average over 216 counts (4% of their mean change with coverage), and 0.24 at worst, where no atom of the slab had moved by over 0.8 Å. Where one had, it was 0.037 eV a copy on average over 69 counts (11% of their mean change with coverage), and 0.23 at worst.", "In 54 random cases with no spin in the narrower cells, VASP's r²SCAN+rVV10 gave the changes in a copy's mean energy with coverage within 0.011 eV of this program's on average (2.4% of their mean size), and 0.05 eV at worst."], "search": "At each count the learned potential PET-MAD began 48 to 96 relaxations, of ordered and random arrangements and of changes to the lowest. Another learned potential also ranked the lowest, with short anneals. DFT relaxed up to 5 of each count, and a lower one may exist.", "reaction": "2 CH4(g) → CH3C* + 2.5 H2(g)", "how_to_read": "A further copy's energy is the mean for those added since the row before. Structures have z from the clean slab's highest atom, and leave out H. Distances between copies leave out H. Only the last listed copy vibrates, with everything else still, and it needn't be a typical one.", "clean_face_in_rev-vdW-DF2": {"sides_Å": [[10.96, 0.0], [-4.55, 8.89]], "repeats_of_its_smallest_cell": 2, "work_function_eV": 4.59, "highest_atoms_Å": "Si 6.18 3.92 -0.66; Si 3.90 8.36 -0.66; Si 1.31 2.72 -0.66; Si -0.97 7.17 -0.66; Ti 3.59 3.91 -0.83; Ti 1.31 8.36 -0.83; Ti -0.22 0.63 -0.83; Ti -2.49 5.07 -0.83; Ti 5.59 6.35 -0.42; Ti 7.86 1.90 -0.42; Ti 0.66 5.27 -0.41; Ti 2.94 0.82 -0.42; Si 2.96 6.28 0.00; Si 5.24 1.83 0.00; Si -0.94 3.18 0.00; Si -3.21 7.63 0.00"}, "layers": [{"copies": 1, "per_nm²": 1.0, "each_further_copy_eV": {"rev-vdW-DF2": 1.65, "r²SCAN+rVV10": 1.85, "optB88-vdW": 1.66, "RPBE": 2.46, "range": "0.81 eV, 43% of their mean size (0.20 eV without RPBE)", "signs": "agree"}, "in_rev-vdW-DF2": {"copies_by_their_bonds": {"C to 1 Si and 2 Ti; C to 1 Ti; H to 1 Ti": 1}, "bonds_to_the_slab_Å": {"C–Si": "1.91", "C–Ti": "2.04 to 2.48", "H–Ti": "2.08"}, "mean_bader_charge_e": -1.35, "work_function_eV": 4.3, "largest_move_of_a_slab_atom_Å": 0.13, "the_last_copy's_wavenumbers_cm-1": "166 203 278 384 402 438 973 996 1091 1330 1386 1478 2390 2938 2994", "structure_Å": "C 9.63 1.58 0.74; C 8.75 1.43 1.93"}}, {"copies": 2, "per_nm²": 2.1, "each_further_copy_eV": {"rev-vdW-DF2": 1.66, "r²SCAN+rVV10": 1.87, "optB88-vdW": 1.66, "RPBE": 2.49, "range": "0.83 eV, 43% of their mean size (0.21 eV without RPBE)", "signs": "agree"}, "mean_of_all_copies_eV": {"rev-vdW-DF2": 1.65, "r²SCAN+rVV10": 1.86, "optB88-vdW": 1.66, "RPBE": 2.47}, "in_rev-vdW-DF2": {"copies_by_their_bonds": {"C to 1 Si and 2 Ti; C to 1 Ti; H to 1 Ti": 2}, "bonds_to_the_slab_Å": {"C–Si": "1.91", "C–Ti": "2.04 to 2.48", "H–Ti": "2.08"}, "to_the_nearest_other_copy_Å": "4.92", "mean_bader_charge_e": -1.36, "work_function_eV": 4.07, "largest_move_of_a_slab_atom_Å": 0.14, "the_last_copy's_wavenumbers_cm-1": "169 207 283 385 403 434 973 996 1093 1328 1386 1481 2369 2937 2990", "structure_Å": "C 9.63 1.60 0.74; C 8.73 1.47 1.92; C 7.36 6.04 0.74; C 6.45 5.91 1.92"}}, {"copies": 3, "per_nm²": 3.1, "each_further_copy_eV": {"rev-vdW-DF2": 1.65, "r²SCAN+rVV10": 1.86, "optB88-vdW": 1.64, "RPBE": 2.46, "range": "0.82 eV, 43% of their mean size (0.22 eV without RPBE)", "signs": "agree"}, "mean_of_all_copies_eV": {"rev-vdW-DF2": 1.65, "r²SCAN+rVV10": 1.86, "optB88-vdW": 1.65, "RPBE": 2.47}, "in_rev-vdW-DF2": {"copies_by_their_bonds": {"C to 1 Si and 2 Ti; C to 1 Ti; H to 1 Ti": 3}, "bonds_to_the_slab_Å": {"C–Si": "1.88 to 1.91", "C–Ti": "2.04 to 2.47", "H–Ti": "2.06"}, "to_the_nearest_other_copy_Å": "4.49 to 4.52", "mean_bader_charge_e": -1.38, "work_function_eV": 3.8, "largest_move_of_a_slab_atom_Å": 0.18, "the_last_copy's_wavenumbers_cm-1": "165 214 288 387 421 451 982 997 1095 1324 1392 1486 2338 2936 2991", "structure_Å": "C 3.75 2.43 0.77; C 3.05 1.81 1.93; C 1.49 6.90 0.76; C 0.86 6.25 1.95; C 9.68 1.61 0.77; C 8.79 1.40 1.95"}}, {"copies": 4, "per_nm²": 4.1, "each_further_copy_eV": {"rev-vdW-DF2": 1.64, "r²SCAN+rVV10": 1.86, "optB88-vdW": 1.63, "RPBE": 2.47, "range": "0.84 eV, 44% of their mean size (0.23 eV without RPBE)", "signs": "agree"}, "mean_of_all_copies_eV": {"rev-vdW-DF2": 1.65, "r²SCAN+rVV10": 1.86, "optB88-vdW": 1.65, "RPBE": 2.47}, "in_rev-vdW-DF2": {"copies_by_their_bonds": {"C to 1 Si and 2 Ti; C to 1 Ti; H to 1 Ti": 4}, "bonds_to_the_slab_Å": {"C–Si": "1.89", "C–Ti": "2.06 to 2.47", "H–Ti": "2.05"}, "to_the_nearest_other_copy_Å": "4.53", "mean_bader_charge_e": -1.4, "work_function_eV": 3.59, "largest_move_of_a_slab_atom_Å": 0.17, "the_last_copy's_wavenumbers_cm-1": "163 214 290 389 421 447 982 998 1095 1321 1392 1491 2307 2929 2983", "structure_Å": "C 3.78 2.46 0.78; C 3.09 1.84 1.95; C 1.51 6.90 0.78; C 0.82 6.28 1.95; C 9.68 1.63 0.78; C 8.78 1.43 1.94; C 7.41 6.08 0.78; C 6.50 5.88 1.94"}}, {"copies": 5, "per_nm²": 5.1, "each_further_copy_eV": {"rev-vdW-DF2": 2.34, "r²SCAN+rVV10": 2.56, "optB88-vdW": 2.27, "RPBE": 3.14, "range": "0.87 eV, 34% of their mean size (0.29 eV without RPBE)", "signs": "agree"}, "mean_of_all_copies_eV": {"rev-vdW-DF2": 1.79, "r²SCAN+rVV10": 2.0, "optB88-vdW": 1.77, "RPBE": 2.6}, "in_rev-vdW-DF2": {"copies_by_their_bonds": {"C to 1 Si and 2 Ti; C to 1 Ti; H to 1 Ti": 3, "C to 1 Si and 2 Ti": 2}, "bonds_to_the_slab_Å": {"C–Si": "1.85 to 1.88", "C–Ti": "2.04 to 2.47", "H–Ti": "2.05 to 2.06"}, "to_the_nearest_other_copy_Å": "2.91 to 4.33", "mean_bader_charge_e": -1.39, "work_function_eV": 3.63, "largest_move_of_a_slab_atom_Å": 0.22, "the_last_copy_is_bonded": "C to 1 Si and 2 Ti", "the_last_copy's_wavenumbers_cm-1": "115 144 178 279 369 449 950 983 1069 1330 1409 1420 2883 2930 2934", "structure_Å": "C 9.69 1.63 0.78; C 8.79 1.42 1.94; C 4.27 5.28 0.87; C 4.32 5.05 2.36; C 3.79 2.41 0.77; C 3.08 1.84 1.95; C 1.41 6.94 0.75; C 0.77 6.29 1.93; C -3.63 6.13 0.83; C -3.29 5.60 2.20"}}, {"copies": 6, "per_nm²": 6.2, "each_further_copy_eV": {"rev-vdW-DF2": 2.3, "r²SCAN+rVV10": 2.51, "optB88-vdW": 2.3, "RPBE": 3.32, "range": "1.02 eV, 39% of their mean size (0.21 eV without RPBE)", "signs": "agree"}, "mean_of_all_copies_eV": {"rev-vdW-DF2": 1.87, "r²SCAN+rVV10": 2.08, "optB88-vdW": 1.86, "RPBE": 2.72}, "in_rev-vdW-DF2": {"copies_by_their_bonds": {"C to 1 Si and 2 Ti; C to 1 Ti; H to 1 Ti": 3, "C to 1 Si and 2 Ti": 2, "C to 1 Si and 2 Ti; C to 1 Ti": 1}, "bonds_to_the_slab_Å": {"C–Si": "1.83 to 1.86", "C–Ti": "2.02 to 2.60", "H–Ti": "2.07 to 2.15"}, "to_the_nearest_other_copy_Å": "2.88 to 3.14", "mean_bader_charge_e": -1.4, "work_function_eV": 3.55, "largest_move_of_a_slab_atom_Å": 0.26, "the_last_copy_is_bonded": "C to 1 Si and 2 Ti; C to 1 Ti; H to 1 Ti", "the_last_copy's_wavenumbers_cm-1": "166 220 318 375 451 499 984 1003 1112 1327 1388 1478 2320 2918 2968", "structure_Å": "C 4.26 5.25 0.85; C 4.40 5.01 2.34; C 7.26 6.19 0.82; C 7.94 5.35 1.84; C 6.54 0.81 0.86; C 6.68 0.57 2.34; C 9.54 1.74 0.82; C 10.22 0.90 1.84; C 1.42 6.88 0.74; C 0.76 6.28 1.93; C 3.70 2.43 0.74; C 3.03 1.83 1.93"}}, {"copies": 7, "per_nm²": 7.2, "each_further_copy_eV": {"rev-vdW-DF2": 2.68, "r²SCAN+rVV10": 2.88, "optB88-vdW": 2.54, "RPBE": 3.44, "range": "0.90 eV, 31% of their mean size (0.34 eV without RPBE)", "signs": "agree"}, "mean_of_all_copies_eV": {"rev-vdW-DF2": 1.99, "r²SCAN+rVV10": 2.2, "optB88-vdW": 1.96, "RPBE": 2.83}, "in_rev-vdW-DF2": {"copies_by_their_bonds": {"C to 1 Si and 2 Ti": 5, "C to 1 Si and 2 Ti; C to 1 Ti; H to 1 Ti": 1, "C to 1 Si and 2 Ti; C to 1 Ti": 1}, "bonds_to_the_slab_Å": {"C–Si": "1.84 to 1.87", "C–Ti": "2.00 to 2.56", "H–Ti": "2.05"}, "to_the_nearest_other_copy_Å": "2.93 to 3.13", "mean_bader_charge_e": -1.37, "work_function_eV": 3.65, "largest_move_of_a_slab_atom_Å": 0.26, "the_last_copy_is_bonded": "C to 1 Si and 2 Ti; C to 1 Ti", "the_last_copy's_wavenumbers_cm-1": "173 210 339 362 449 506 966 993 1077 1346 1374 1437 2587 2911 2979", "structure_Å": "C 4.26 5.39 0.96; C 4.11 5.28 2.46; C 9.61 1.46 0.69; C 8.72 1.39 1.88; C 7.32 6.02 0.85; C 7.39 5.76 2.33; C 1.34 0.31 0.93; C 0.94 0.37 2.38; C 1.42 6.93 0.79; C 1.26 7.50 2.18; C 3.85 2.39 0.83; C 3.67 2.14 2.31; C -1.07 4.63 0.84; C -0.32 4.71 2.13"}}, {"copies": 8, "per_nm²": 8.2, "each_further_copy_eV": {"rev-vdW-DF2": 2.37, "r²SCAN+rVV10": 2.68, "optB88-vdW": 2.43, "RPBE": 3.77, "range": "1.40 eV, 50% of their mean size (0.31 eV without RPBE)", "signs": "agree"}, "mean_of_all_copies_eV": {"rev-vdW-DF2": 2.04, "r²SCAN+rVV10": 2.26, "optB88-vdW": 2.02, "RPBE": 2.94}, "in_rev-vdW-DF2": {"copies_by_their_bonds": {"C to 2 Si and 2 Ti": 6, "C to 1 Si and 2 Ti; C to 1 Ti": 2}, "bonds_to_the_slab_Å": {"C–Si": "1.83 to 2.06", "C–Ti": "2.06 to 2.59"}, "to_the_nearest_other_copy_Å": "3.10 to 3.22", "mean_bader_charge_e": -1.61, "work_function_eV": 3.29, "largest_move_of_a_slab_atom_Å": 0.59, "the_last_copy_is_bonded": "C to 1 Si and 2 Ti; C to 1 Ti", "the_last_copy's_wavenumbers_cm-1": "185 241 368 401 466 488 985 998 1132 1347 1381 1444 2571 2924 2984", "structure_Å": "C 6.94 5.87 0.68; C 7.01 5.90 2.21; C 9.21 1.43 0.68; C 9.28 1.45 2.21; C 2.18 4.25 0.49; C 2.34 3.92 1.98; C -0.09 8.70 0.49; C 0.07 8.37 1.98; C 5.69 3.00 0.71; C 5.67 3.10 2.23; C 1.04 0.07 0.83; C 1.62 0.66 2.06; C 3.41 7.44 0.71; C 3.40 7.55 2.23; C -1.23 4.51 0.83; C -0.65 5.10 2.06"}}, {"copies": 10, "per_nm²": 10.3, "mean_of_all_copies_eV": {"rev-vdW-DF2": 2.43, "r²SCAN+rVV10": 2.65, "optB88-vdW": 2.41, "RPBE": 3.4}, "in_rev-vdW-DF2": {"copies_by_their_bonds": {"C to 1 Si and 2 Ti": 4, "C to 2 Si and 2 Ti": 3, "C to 1 Si and 2 Ti; C to 1 Ti; H to 1 Ti": 1, "C to 1 Si and 3 Ti": 1, "C to 2 Si and 1 Ti": 1}, "bonds_to_the_slab_Å": {"C–Si": "1.82 to 2.11", "C–Ti": "1.96 to 2.56", "H–Ti": "2.09"}, "to_the_nearest_other_copy_Å": "2.81 to 2.98", "mean_bader_charge_e": -1.45, "work_function_eV": 3.57, "largest_move_of_a_slab_atom_Å": 1.06, "the_last_copy_is_bonded": "C to 2 Si and 1 Ti", "the_last_copy's_wavenumbers_cm-1": "249 306 390 413 424 587 974 1001 1063 1339 1446 1452 2927 2979 3019", "structure_Å": "C 8.59 3.65 0.79; C 8.42 2.96 2.08; C 1.12 0.72 0.86; C 0.87 0.59 2.36; C 3.52 2.46 0.87; C 3.52 2.23 2.39; C -1.02 8.12 0.62; C -0.99 7.60 2.03; C 4.35 5.29 0.72; C 4.49 5.00 2.18; C 7.34 6.29 0.95; C 7.46 5.92 2.41; C 4.87 8.83 0.46; C 4.60 8.33 1.84; C 6.35 0.95 1.02; C 6.27 1.00 2.54; C 1.60 6.80 0.92; C 1.73 6.72 2.44; C 0.59 3.75 1.09; C 0.45 3.92 2.60"}}, {"copies": 11, "per_nm²": 11.3, "mean_of_all_copies_eV": {"rev-vdW-DF2": 2.79, "r²SCAN+rVV10": 3.02, "optB88-vdW": 2.79, "RPBE": 3.83}, "in_rev-vdW-DF2": {"copies_by_their_bonds": {"C to 2 Si and 2 Ti": 4, "C to 1 Si and 2 Ti": 2, "C to 1 Si and 1 Ti": 2, "C to 1 Ti; C to 2 Si and 2 Ti": 1, "C to 2 Si and 1 Ti": 1, "C to 1 Ti; C to 2 Si and 1 Ti; H to 1 Ti": 1}, "bonds_to_the_slab_Å": {"C–Si": "1.80 to 2.22", "C–Ti": "1.93 to 2.58", "H–Ti": "1.99"}, "to_the_nearest_other_copy_Å": "2.61 to 2.99", "mean_bader_charge_e": -1.44, "work_function_eV": 3.5, "largest_move_of_a_slab_atom_Å": 0.54, "the_last_copy_is_bonded": "C to 1 Si and 1 Ti", "the_last_copy's_wavenumbers_cm-1": "222 290 307 390 426 522 952 979 1086 1336 1415 1427 2898 2939 2967", "structure_Å": "C 5.50 8.11 0.46; C 5.55 9.08 1.57; C 5.98 2.71 0.90; C 6.02 2.74 2.42; C 0.56 3.45 0.76; C 1.00 4.31 1.86; C -1.07 5.86 0.62; C -1.34 5.96 2.07; C 2.70 8.64 0.63; C 2.94 8.42 2.12; C 7.00 5.59 0.65; C 6.72 5.57 2.15; C -2.86 8.59 1.34; C -2.99 8.72 2.84; C 3.11 2.39 0.44; C 3.04 2.26 1.95; C 3.74 5.41 0.91; C 3.74 5.54 2.43; C -0.15 8.70 0.45; C 0.13 8.39 1.89; C 8.71 2.60 1.29; C 9.14 2.65 2.73"}}], "denser_layers": "The search stopped once further copies bound over 3.5 eV more weakly than a lone one on PET-MAD. Beyond 10 in the cell further copies bind over 3.5 eV more weakly than a lone one in rev-vdW-DF2, so those rows are forced packings. A real layer may saturate well before that, or take up more by rebuilding the face further.", "whether_the_methods_agree_on_further_copies": {"margin_eV": 0.05, "on_each_member's_sign": {"agree": 8, "disagree": 0}, "on_each_pair's_order": {"agree": 19, "disagree": 2, "too_close_to_tell": 7}}, "doubts": ["Some of these results are doubtful; see the notes after them."], "notes_on_the_results": {"doubts": ["With 10 in the cell, atoms of the slab move by up to 1.1 Å, which the listed structures don't show. So those energies include a lifting of atoms or a rebuilding of the face, which wasn't searched for itself. They can lie several eV a cell above the lowest, so no further copy's energy is listed between such a row and the next."]}, "run_times": ["a search for a fragment's layers with the learned potential PET-MAD (124 atoms): 2,865 s on 16 vCPUs (AMD EPYC).", "anneals by molecular dynamics, and relaxations with a learned potential, and not DFT, 10 runs (69 to 119 atoms): 105 to 163 s each on one shared H100.", "relaxations with a learned potential, and not DFT, 10 runs (69 to 119 atoms): 1 to 2 s each on one shared H100.", "rev-vdW-DF2 relaxation of a slab in our DFT code, 43 runs (64 to 119 atoms): 25 to 310 s each on 16 vCPUs (AMD EPYC, Intel Xeon).", "rev-vdW-DF2 single point on a slab in our DFT code, with a search for lower electronic states, 12 runs (64 to 119 atoms): 60 to 702 s each on 16 vCPUs (AMD EPYC, Intel Xeon).", "r²SCAN+rVV10 single point on a slab in our DFT code, with a search for lower electronic states, 11 runs (64 to 119 atoms): 103 to 483 s each on 16 vCPUs (AMD EPYC, Intel Xeon).", "optB88-vdW single point on a slab in our DFT code, with a search for lower electronic states, 11 runs (64 to 119 atoms): 32 to 125 s each on 16 vCPUs (AMD EPYC, Intel Xeon).", "RPBE single point on a slab in our DFT code, with a search for lower electronic states, 11 runs (64 to 119 atoms): 27 to 61 s each on 16 vCPUs (AMD EPYC, Intel Xeon).", "rev-vdW-DF2 force constants of an adsorbate by finite differences in our DFT code, 10 runs (69 to 119 atoms): 262 to 789 s each on 16 vCPUs (AMD EPYC, Intel Xeon)."]}